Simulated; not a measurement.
{"formula": "Ca2Zn4Al3", "space_group": "Cmce", "property": "relaxed structure and formation energy", "method": {"name": "r²SCAN", "program": "dft", "known_error": "On alloys and other crystals with few anions or none in our tests, it missed measured formation enthalpies by 0.05 eV per atom and volumes by 1.5% on average. Its competing phases and elements may have used any of our builds. Put on one zero, their energies agreed within 0.13 meV per atom in nine of ten, but about one magnetic run in fifty ended in another state."}, "notes": ["A learned potential took the relaxation's first steps, and DFT finished it. No distortion of lower symmetry was looked for, except any that an order of spins or orbitals brings, so the crystal may be unstable against one.", "The hull is built from a list of measured and predicted phases of these elements, in the same method. Most of those were relaxed by a learned potential and then loosely by DFT, which in a few left the potential's cell as it was.", "The states at the Fermi level are averaged over about 0.1 eV.", "A label such as Zn1 counts that element's sites, in the structure's order.", "The formation energy is relative to fcc Ca, hcp Zn and fcc Al.", "Our list of phases has no other structure of this formula, so none was compared."], "values": {"formation_energy_eV_per_atom": -0.24, "energy_above_hull_meV_per_atom": 95, "cohesive_energy_eV_per_atom": 2.55, "band_gap_eV": 0.0, "states_at_fermi_level_per_eV_per_atom": 0.34, "unenhanced_sommerfeld_coefficient_mJ_per_K2_per_mol_of_atoms": 0.8, "density_g_per_cm3": 4.1, "volume_Å3_per_atom": 19.0, "magnetic_order": "none", "dimensions_of_bonding": 3, "is_polar": false, "nearest_neighbours_Å": {"Zn–Al": 2.61, "Ca–Zn": 3.08}, "neighbours": {"Ca": "7 Zn at 3.08 to 3.26 Å, 5 Al (2 at 3.15, 2 at 3.37 and 1 at 3.39 Å) and 3 Ca (1 at 3.57 and 2 at 3.61 Å)", "Zn1": "3 Al (1 at 2.61 and 2 at 2.62 Å), 4 Zn (2 at 2.86 and 2 at 2.90 Å) and 4 Ca (2 at 3.08 and 2 at 3.26 Å)", "Zn2": "5 Al (2 at 2.64, 1 at 2.69 and 2 at 2.75 Å), 2 Zn at 2.90 Å and 3 Ca (1 at 3.11 and 2 at 3.14 Å)", "Al1": "6 Zn (4 at 2.62 and 2 at 2.69 Å) and 6 Ca (4 at 3.37 and 2 at 3.39 Å) [icosahedron]", "Al2": "5 Zn (1 at 2.61, 2 at 2.64 and 2 at 2.75 Å), 2 Al at 2.86 Å and 2 Ca at 3.15 Å"}, "lowest_mixture_of_other_formulas": [{"formula": "CaZn2Al2", "space_group": "I4/mmm", "share_of_atoms": 0.833, "formation_energy_eV_per_atom": -0.338, "structure_is_from": "the Materials Project"}, {"formula": "CaZn2", "space_group": "Imma", "share_of_atoms": 0.167, "formation_energy_eV_per_atom": -0.318, "structure_is_from": "the Materials Project"}], "energy_above_that_mixture_meV_per_atom": 95}, "structure": {"cell": {"a": 5.719, "b": 15.813, "c": 7.562}, "sites": [["Ca", "8f", 0, 0.101, 0.3953], ["Zn", "8e", 0.25, 0.4294, 0.25], ["Zn", "8f", 0, 0.17, 0.0101], ["Al", "4a", 0, 0, 0], ["Al", "8e", 0.25, 0.2646, 0.25]], "relaxed_in": "r²SCAN", "before_relaxation": {"source": "a calculated one from the Alexandria database", "space_group": "Cmce", "cell": {"a": 5.765, "b": 15.878, "c": 7.691}, "sites": [["Ca", "8f", 0, 0.1023, 0.3966], ["Zn", "8e", 0.25, 0.431, 0.25], ["Zn", "8f", 0, 0.1717, 0.0125], ["Al", "4a", 0, 0, 0], ["Al", "8e", 0.25, 0.2658, 0.25]]}}, "notes_on_the_results": {"notes": ["No lower state came from starting with parallel spins."]}, "run_times": {"relaxation_and_ground_state": ["The learned potential PET-MAD, first guess at the structure, which DFT may not use (18 atoms): 7 s on 4 vCPUs (AMD EPYC).", "r²SCAN single point, 2 runs (18 atoms): 14 s (96 k-points, light settings) and 25 s (36 k-points, spin-polarised) on 4 vCPUs (Intel Xeon).", "r²SCAN single point, 3 runs (18 atoms): from 8 s (96 k-points, spin-polarised, light settings) to 13 s (320 k-points) on 16 vCPUs (Intel Xeon), summing to 29 s.", "r²SCAN relaxation, 2 runs (18 atoms): 26 s (120 k-points, 6 steps) and 33 s (320 k-points, 4 steps) on 16 vCPUs (Intel Xeon).", "r²SCAN single point with band energies (18 atoms, 144 k-points, bands at 134 k-points): 22 s on 16 vCPUs (Intel Xeon).", "Together these used 32 vCPU-minutes."]}}